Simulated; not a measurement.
{"formula": "K3H2I3", "space_group": "C2/m", "property": "relaxed structure and formation energy", "method": {"name": "r²SCAN+rVV10", "program": "our DFT code"}, "notes": ["A learned potential took the relaxation's first steps, and DFT finished it. No distortion of lower symmetry was looked for, except any that an order of spins or orbitals brings, so the crystal may be unstable against one.", "The values with spin–orbit coupling rest on a further run, with no atom moved. All the others leave it out. In our tests on six compounds, our DFT code and VASP differed by 0.01 eV per atom on average in the coupling's effect on the formation energy.", "The hull is built from a list of measured and predicted phases of these elements, in the same method. Most of those were relaxed by a learned potential and then loosely by DFT, which in a few left the potential's cell as it was.", "The formation energy leaves out zero-point energy, which matters with so much hydrogen.", "A label such as K1 counts that element's sites, in the structure's order.", "The formation energy is relative to bcc K, H₂ molecules and solid I₂.", "The gap in r²SCAN+rVV10 is typically 20 to 30% too narrow, by our tests.", "With spin–orbit coupling a gap in r²SCAN+rVV10 is usually too narrow, so it needn't be nearer the real one than the gap without."], "structure": {"cell": {"a": 6.993, "b": 6.95, "c": 12.309, "beta": 100.87}, "sites": [["K", "2a", 0, 0, 0], ["K", "4i", 0.4021, 0, 0.713], ["H", "4i", 0.4491, 0, 0.4834], ["I", "2b", 0, 0.5, 0], ["I", "4i", 0.0952, 0, 0.2921]], "relaxed_in": "r²SCAN+rVV10", "before_relaxation": {"source": "a calculated one from the Alexandria database", "space_group": "P-1", "cell": {"a": 4.995, "b": 5.008, "c": 12.712, "alpha": 81.14, "beta": 82.13, "gamma": 89.8}, "sites": [["K", "1a", 0, 0, 0], ["K", "2i", 0.4039, 0.3906, 0.2838], ["H", "2i", 0.4487, 0.4511, 0.5178], ["I", "1e", 0.5, 0.5, 0], ["I", "2i", 0.0942, 0.1074, 0.7113]]}}, "values": {"formation_energy_eV_per_atom": -1.233, "energy_above_hull_meV_per_atom": 38, "cohesive_energy_eV_per_atom": 2.71, "band_gap_eV": 4.83, "gap_is_direct": false, "least_direct_gap_eV": 4.86, "density_g_per_cm3": 2.83, "volume_Å3_per_atom": 36.72, "magnetic_order": "none", "formation_energy_with_spin_orbit_eV_per_atom": -1.223, "band_gap_with_spin_orbit_eV": 4.54, "least_direct_gap_with_spin_orbit_eV": 4.55, "dimensions_of_bonding": 3, "is_polar": false, "nearest_neighbours_Å": {"H–H": 0.75, "K–H": 2.81, "H–I": 3.08, "K–I": 3.47}, "neighbours": {"K1": "6 I (2 at 3.47, 2 at 3.50 and 2 at 3.53 Å) [KI₆ octahedron]", "K2": "2 H at 2.81 and 2.91 Å (15° apart) and 5 I (2 at 3.47, 2 at 3.48 and 1 at 3.53 Å)", "H": "1 H at 0.75 Å and 2 K at 2.81 and 2.91 Å", "I1": "6 K (4 at 3.47 and 2 at 3.50 Å)", "I2": "1 H at 3.08 Å and 5 K (1 at 3.47, 2 at 3.48 and 2 at 3.53 Å)"}, "lowest_mixture_of_other_formulas": [{"formula": "KI", "space_group": "Fm-3m", "share_of_atoms": 0.75, "formation_energy_eV_per_atom": -1.693, "structure_is_from": "the Materials Project"}, {"formula": "H2", "space_group": "I4/mmm", "share_of_atoms": 0.25, "formation_energy_eV_per_atom": -0.004, "structure_is_from": "the Materials Project"}], "energy_above_that_mixture_meV_per_atom": 38}, "notes_on_the_results": {"notes": ["The crystal's relaxation began in space group P-1 with 8 atoms in the primitive cell, and ended within 0.03 Å of the higher symmetry of space group C2/m.", "Another structure of this formula, one from Alexandria in space group P-1, is level with the crystal, and has nearly the same volume.", "No moments survive from a start with parallel spins.", "The band gap is indirect, from the zone-boundary point k = (0, 0, 0.5) to Γ. At their nearest, the two edges' k-points lie 0.26 Å⁻¹ apart. The least direct gap lies at Γ. Here k is in the reciprocal axes of the conventional cell."], "on_the_method": {"known_error": "On compounds with a large volume per atom in our tests, it missed measured formation enthalpies by 0.06 eV per atom and volumes by 1.7% on average. Its competing phases and elements may have used any of our builds. Put on one zero, their energies agreed within 0.13 meV per atom in nine of ten, but about one magnetic run in fifty ended in another state."}}, "run_times": {"relaxation_and_ground_state": ["The learned potential PET-MAD, first guess at the structure, which DFT may not use (8 atoms): 9 s on 4 vCPUs (AMD EPYC).", "Our DFT code, r²SCAN+rVV10 single point, 2 runs (8 atoms): 7 s (24 k-points) and 16 s (32 k-points, spin-polarised) on 4 vCPUs (Intel Xeon).", "Our DFT code, r²SCAN+rVV10 relaxation, 2 runs (8 atoms): 6 s (160 k-points, 2 steps) and 8 s (32 k-points, 12 steps) on 16 vCPUs (AMD EPYC).", "Our DFT code, r²SCAN+rVV10 single point with band energies (8 atoms, 36 k-points, bands at 154 k-points): 6 s on 16 vCPUs (AMD EPYC).", "Our DFT code, r²SCAN+rVV10 single point with band energies (8 atoms, 36 k-points, bands at 29 k-points): 17 s on 4 vCPUs (Intel Xeon).", "Our DFT code, r²SCAN+rVV10+SOC single point with band energies, 2 runs (8 atoms, 24 k-points): 10 s (bands at 12 k-points) and 10 s (with a search for the band edges over many further k-points) on 16 vCPUs (Intel Xeon).", "Together these used 14 vCPU-minutes."]}}